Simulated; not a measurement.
{"material": "amorphous SiO₂/largely crystalline HfO₂ with an oxide layer of Pm, at 10.9×10¹⁴ cations/cm²", "family": "thinner and thicker dipole layers between amorphous silica and largely crystalline hafnia", "design": {"dopant": "Pm", "codopant": null, "share": 50, "cations": 12}, "added_cations_1e14_per_cm2": {"Pm": 10.88}, "method": "Learned potentials made this structure. NEP89 quenched the two films, and PET-MAD relaxed them, and then, with every mass set to 25 u, melted the middle of the stack at 5000 K, held it at 3200 K for 4.5 ps, cooled it to 1400 K in 9 ps and then to 100 K, and relaxed it. r²SCAN in our DFT code at 500 eV (PAW, Γ point, dipole correction) then relaxed it for up to 12 steps, towards 0.12 eV/Å. Atoms tagged 0 stayed where the potentials put them, and those tagged 2 moved as one body. The undoped stacks' and crystalline oxides' values were calculated beforehand in our DFT code, with the same PAW files. A threshold shift is the vacuum step of a blank, which is the same stack with a layer of HfO₂, less this stack's. The learned potential is poor for open 4f shells, so it melted La in place of Pm, and only the DFT relaxation tells the two apart. There Pm is trivalent, with its 4f electrons held in the core, so their levels are left out of the gap. The blank's layer has as many cations as this one. What HSE06 adds to the blank is taken from a blank with eight. No cell was tested for whether bonds still join the silica to the hafnia.", "check_against_measurements": "At this dose the method failed its check. With La, Al and Y, mean shifts from the blank were 0.37 V off, where predicting no shift gives 0.29, though the three came out in the measured order. From the stack with no layer, which wasn't the check's zero, they were 0.20 V off. The measured values were interpolated or scaled from other doses, and the other elements and quantities are unchecked at this one. No measured shift was compared for Pm.", "limits": "There is no silicon channel, gate metal or fixed charge, and the layer was put at the interface by hand. The potentials have no explicit long-range electrostatics. PET-MAD's energies favour large dipoles more than r²SCAN's do, so it probably exaggerates differences between layers. The slab's free faces can set its gap. The melt's height is fixed by an assumed volume for each oxide, which the added thickness mostly repeats.", "note": "This is one small glass. Its step scatters from glass to glass by 0.6 to 1.2 V, depending on the layer, so only the mean of many is a prediction. A state's shares are as our DFT code divides it among the atoms, and another division would give other shares.", "caution": "Some of these results are doubtful; see the notes after them.", "zero_of_the_shifts": "The blank only adds HfO₂ to HfO₂, which should shift nothing, yet its vacuum step lies 0.41 ± 0.05 V from that of the stack with no layer, for an unknown cause. So the zero of these shifts is unsure by about that much, and those from the blank were mostly more negative than the measured ones.", "threshold_shift_of_all_cells_V": {"mean": -0.833, "standard_error": 0.078, "cells": 128, "mean_from_the_stack_with_no_layer": -0.423}, "r2SCAN": {"vacuum_step_hafnia_less_silica_eV": -1.54, "slab_gap_eV": 3.184, "highest_filled_state_shares": {"Si": 0.0, "O": 0.93, "Hf": 0.01, "Pm": 0.05}, "lowest_empty_state_shares": {"Si": 0.0, "O": 0.42, "Hf": 0.56, "Pm": 0.02}, "threshold_shift_V": 0.025, "largest_force_left_eV_per_angstrom": 0.572, "dopants": {"Pm": {"effective_coordination_number": 5.29, "oxygen_bond_angstrom": 2.352, "share_of_its_oxygens_on_Si": 0.5, "share_of_its_oxygens_on_Hf": 0.5}}, "Si_O_Si_bridges": 38, "oxygens_on_one_Si": 20, "O_O_bonds": 0}, "structure_from_the_learned_potentials": {"cell_angstrom": [10.5, 10.5, 31.0], "elements": "Si Si O O O Si O Si Si O O Si O O Si O O O O O O Si O O Si Si Si Si O O O Si O O O O Si O Si O O O O O Si O O O Si O O Si O Si O O Si O O O Si O Si O O O O O Si O Si O Hf O Hf O O O O O O O O O Hf Hf Hf Hf O O O O O O O Hf Hf Hf O O O O O Hf Hf O O O O Hf O Hf O O O Hf O Hf Hf O Hf O O Hf O O O O Hf Hf Hf O Hf O O O O O Hf O Hf O O O Pm Pm Pm O O Pm O Pm Pm Pm O O O O O O O O Pm O O O Pm Pm Pm O O O O Pm", "tags": "110100111011100001001011010000100110001000000011011111000101111100111011111111111121212121222112112221222221222212122122121212212121112121111222111111111111111111111111111111", "positions_angstrom": [[8.762, 3.21, 15.416], [5.722, 7.556, 9.557], [6.332, 1.3, 5.244], [6.55, 4.798, 10.891], [5.314, 8.679, 8.451], [4.929, 1.329, 6.098], [6.319, 2.559, 12.475], [8.106, 4.935, 10.374], [9.901, 8.608, 12.999], [9.841, 3.925, 6.971], [9.054, 4.357, 11.528], [8.474, 8.326, 15.719], [3.499, 2.458, 10.126], [1.359, 10.039, 5.49], [8.41, 9.022, 7.438], [3.289, 8.158, 5.671], [5.456, 6.79, 6.467], [8.667, 6.564, 10.282], [3.045, 9.826, 7.683], [9.927, 9.384, 7.009], [4.46, 6.677, 10.08], [8.284, 3.799, 7.432], [1.566, 0.816, 10.349], [3.434, 0.851, 12.284], [10.483, 0.13, 6.136], [2.347, 4.09, 15.146], [7.74, 1.018, 6.018], [6.879, 6.454, 7.162], [4.402, 2.863, 6.178], [0.426, 1.409, 7.006], [9.682, 1.672, 11.042], [3.821, 6.833, 6.45], [3.861, 0.31, 5.407], [5.444, 10.381, 13.755], [5.86, 5.062, 13.398], [8.003, 7.577, 6.833], [0.567, 2.962, 7.397], [3.082, 6.84, 7.928], [0.572, 2.136, 10.443], [7.867, 2.301, 7.005], [8.279, 9.181, 9.03], [9.19, 0.723, 5.264], [6.716, 6.516, 8.781], [3.444, 5.372, 5.823], [4.472, 10.071, 8.457], [1.948, 3.514, 6.823], [10.252, 10.097, 13.514], [4.144, 10.428, 9.976], [2.856, 9.693, 6.053], [0.457, 7.444, 12.693], [9.764, 0.377, 17.827], [3.47, 5.8, 9.107], [6.608, 8.156, 10.754], [3.918, 10.058, 13.218], [8.104, 3.951, 9.024], [0.556, 2.949, 9.015], [3.469, 4.04, 6.773], [2.249, 2.508, 14.776], [7.447, 10.14, 6.8], [7.82, 9.8, 15.87], [5.828, 4.05, 12.157], [8.95, 8.895, 11.633], [2.878, 3.714, 10.945], [1.415, 3.197, 11.476], [3.98, 4.497, 8.278], [5.157, 0.792, 7.631], [2.474, 5.137, 10.202], [9.735, 8.026, 16.745], [3.144, 0.963, 10.7], [7.414, 4.981, 6.737], [8.222, 8.156, 10.386], [8.938, 7.934, 14.177], [6.838, 3.978, 19.088], [10.006, 5.476, 21.472], [7.787, 1.939, 21.468], [2.456, 7.885, 22.126], [0.732, 9.276, 20.481], [5.669, 3.376, 17.642], [0.345, 7.082, 19.171], [1.645, 1.951, 17.486], [1.923, 5.473, 20.91], [5.949, 8.66, 22.179], [2.445, 9.577, 25.748], [6.928, 0.334, 20.615], [2.442, 2.893, 24.222], [0.68, 3.792, 21.148], [5.942, 8.142, 24.228], [5.852, 7.048, 18.948], [4.193, 6.738, 23.742], [5.801, 2.473, 22.049], [9.444, 9.573, 25.752], [7.692, 9.26, 23.935], [2.442, 1.517, 25.694], [9.379, 7.888, 22.09], [4.379, 0.036, 20.307], [4.195, 0.228, 25.319], [0.017, 9.022, 18.451], [10.444, 2.172, 18.402], [2.443, 6.767, 25.697], [0.693, 9.26, 23.932], [0.696, 6.74, 23.741], [9.304, 3.099, 16.964], [0.693, 4.01, 23.929], [5.943, 2.894, 24.222], [7.694, 0.226, 25.32], [2.441, 4.325, 25.749], [7.691, 6.74, 23.741], [4.659, 7.021, 14.825], [4.192, 1.489, 23.738], [7.693, 5.477, 25.321], [0.695, 1.488, 23.736], [9.443, 2.893, 24.222], [0.27, 4.048, 19.206], [5.944, 4.322, 25.751], [2.473, 3.065, 22.106], [4.193, 5.477, 25.323], [7.694, 1.489, 23.738], [7.863, 9.149, 21.178], [0.694, 5.476, 25.32], [9.444, 6.764, 25.695], [0.646, 0.353, 21.751], [4.193, 4.011, 23.934], [4.331, 7.498, 20.262], [9.443, 8.143, 24.226], [7.256, 7.066, 20.621], [4.196, 9.263, 23.931], [9.443, 1.513, 25.691], [8.146, 2.342, 19.436], [2.444, 8.143, 24.225], [4.084, 9.024, 21.529], [0.694, 0.228, 25.318], [7.433, 4.19, 21.138], [0.711, 7.197, 21.162], [9.128, 0.176, 21.863], [5.942, 9.571, 25.756], [9.571, 2.866, 22.133], [9.444, 4.323, 25.749], [2.655, 0.156, 22.058], [3.97, 1.714, 21.449], [0.692, 1.733, 20.341], [8.137, 5.862, 21.849], [5.944, 1.511, 25.689], [7.694, 4.011, 23.932], [5.94, 6.762, 25.697], [3.359, 0.49, 18.257], [4.962, 1.994, 14.863], [9.978, 5.588, 17.456], [4.793, 6.275, 17.494], [3.737, 8.696, 12.43], [8.366, 1.245, 12.74], [5.065, 0.657, 16.707], [1.044, 0.626, 15.316], [5.343, 8.875, 15.823], [3.984, 5.456, 21.656], [1.487, 4.691, 16.412], [7.561, 5.574, 18.251], [4.126, 4.12, 11.909], [3.07, 10.196, 14.62], [3.926, 4.159, 15.637], [7.225, 2.739, 15.232], [5.86, 8.881, 18.216], [8.571, 9.086, 19.342], [10.279, 5.276, 13.166], [1.688, 9.589, 17.514], [3.635, 2.532, 19.691], [8.906, 4.832, 15.15], [3.748, 6.519, 12.954], [7.314, 0.293, 18.108], [6.171, 5.319, 15.708], [2.017, 5.024, 13.844], [7.261, 7.32, 16.05], [9.688, 2.37, 14.362], [5.223, 5.016, 19.806], [3.511, 4.346, 18.052]]}, "structure_after_r2SCAN": {"cell_angstrom": [10.5, 10.5, 31.0], "elements": "Si Si O O O Si O Si Si O O Si O O Si O O O O O O Si O O Si Si Si Si O O O Si O O O O Si O Si O O O O O Si O O O Si O O Si O Si O O Si O O O Si O Si O O O O O Si O Si O Hf O Hf O O O O O O O O O Hf Hf Hf Hf O O O O O O O Hf Hf Hf O O O O O Hf Hf O O O O Hf O Hf O O O Hf O Hf Hf O Hf O O Hf O O O O Hf Hf Hf O Hf O O O O O Hf O Hf O O O Pm Pm Pm O O Pm O Pm Pm Pm O O O O O O O O Pm O O O Pm Pm Pm O O O O Pm", "tags": "110100111011100001001011010000100110001000000011011111000101111100111011111111111121212121222112112221222221222212122122121212212121112121111222111111111111111111111111111111", "positions_angstrom": [[8.819, 3.372, 15.215], [5.721, 7.553, 9.569], [6.332, 1.3, 5.244], [6.382, 4.8, 10.748], [5.314, 8.679, 8.451], [4.929, 1.329, 6.098], [6.039, 2.878, 12.544], [7.962, 4.918, 10.371], [10.225, 8.658, 12.754], [9.841, 3.925, 6.971], [8.764, 4.271, 11.638], [8.616, 8.189, 15.368], [3.383, 2.59, 10.089], [1.359, 10.039, 5.49], [8.41, 9.022, 7.438], [3.289, 8.158, 5.671], [5.456, 6.79, 6.467], [8.638, 6.484, 10.348], [3.045, 9.826, 7.683], [9.927, 9.384, 7.009], [4.43, 6.697, 10.084], [8.284, 3.799, 7.432], [1.538, 0.848, 10.398], [3.5, 1.086, 12.226], [10.483, 0.13, 6.136], [2.227, 4.232, 14.943], [7.74, 1.018, 6.018], [6.879, 6.454, 7.162], [4.402, 2.863, 6.178], [0.426, 1.409, 7.006], [9.567, 1.669, 10.882], [3.821, 6.833, 6.45], [3.861, 0.31, 5.407], [5.625, 10.708, 13.649], [5.641, 5.519, 13.146], [8.003, 7.577, 6.833], [0.567, 2.962, 7.397], [3.082, 6.84, 7.928], [0.496, 2.127, 10.428], [7.867, 2.301, 7.005], [8.279, 9.181, 9.03], [9.19, 0.723, 5.264], [6.716, 6.516, 8.781], [3.444, 5.372, 5.823], [4.472, 10.071, 8.457], [1.948, 3.514, 6.823], [10.641, 10.072, 13.319], [4.123, 10.528, 9.947], [2.856, 9.693, 6.053], [0.789, 7.498, 12.398], [9.812, 0.315, 17.515], [3.449, 5.806, 9.098], [6.64, 8.143, 10.753], [4.054, 10.414, 13.23], [8.104, 3.951, 9.024], [0.556, 2.949, 9.015], [3.469, 4.04, 6.773], [1.827, 2.766, 14.441], [7.447, 10.14, 6.8], [8.002, 9.664, 15.621], [5.548, 4.331, 12.09], [9.141, 8.818, 11.512], [2.688, 3.819, 10.896], [1.249, 3.276, 11.445], [3.98, 4.497, 8.278], [5.157, 0.792, 7.631], [2.31, 5.195, 10.061], [9.736, 7.813, 16.507], [3.122, 1.078, 10.661], [7.414, 4.981, 6.737], [8.253, 8.135, 10.374], [9.317, 7.865, 13.912], [6.797, 3.85, 18.644], [10.029, 5.384, 21.165], [7.779, 1.838, 21.059], [2.454, 7.805, 21.776], [0.757, 9.171, 20.148], [5.57, 3.309, 17.182], [0.364, 6.984, 18.855], [1.72, 1.922, 17.175], [1.96, 5.364, 20.56], [5.951, 8.563, 21.816], [2.461, 9.467, 25.369], [6.896, 0.197, 20.285], [2.459, 2.783, 23.844], [0.697, 3.698, 20.829], [5.958, 8.032, 23.849], [5.812, 6.917, 18.648], [4.209, 6.629, 23.363], [5.802, 2.392, 21.67], [9.46, 9.463, 25.374], [7.708, 9.151, 23.556], [2.458, 1.407, 25.316], [9.409, 7.801, 21.74], [4.32, -0.139, 19.854], [4.211, 0.118, 24.941], [0.077, 8.932, 18.109], [10.51, 2.1, 18.081], [2.459, 6.658, 25.319], [0.709, 9.15, 23.553], [0.712, 6.63, 23.362], [9.292, 3.174, 16.763], [0.709, 3.901, 23.551], [5.959, 2.784, 23.844], [7.71, 0.116, 24.942], [2.457, 4.216, 25.37], [7.708, 6.631, 23.363], [4.502, 7.216, 14.836], [4.208, 1.38, 23.36], [7.71, 5.367, 24.942], [0.712, 1.379, 23.358], [9.459, 2.783, 23.843], [0.226, 3.969, 18.932], [5.96, 4.212, 25.373], [2.548, 2.982, 21.72], [4.209, 5.367, 24.944], [7.71, 1.379, 23.359], [7.878, 9.042, 20.854], [0.71, 5.366, 24.941], [9.46, 6.654, 25.316], [0.661, 0.232, 21.39], [4.21, 3.901, 23.555], [4.336, 7.324, 19.999], [9.459, 8.033, 23.848], [7.279, 6.95, 20.275], [4.212, 9.153, 23.552], [9.459, 1.403, 25.312], [8.039, 2.178, 19.024], [2.46, 8.034, 23.846], [4.082, 8.917, 21.161], [0.71, 0.118, 24.94], [7.482, 4.079, 20.688], [0.733, 7.095, 20.82], [9.134, 0.104, 21.484], [5.959, 9.461, 25.378], [9.561, 2.777, 21.77], [9.46, 4.214, 25.371], [2.679, 0.08, 21.69], [3.992, 1.586, 21.009], [0.709, 1.648, 20.01], [8.143, 5.72, 21.47], [5.96, 1.401, 25.311], [7.71, 3.901, 23.554], [5.956, 6.652, 25.318], [3.438, 0.408, 17.798], [5.151, 2.112, 14.96], [10.008, 5.519, 17.242], [4.694, 6.084, 17.298], [3.874, 8.966, 12.607], [8.143, 1.964, 12.481], [5.376, 0.553, 16.606], [1.026, 0.806, 14.976], [5.676, 8.997, 15.395], [3.983, 5.317, 21.303], [1.561, 4.772, 16.354], [7.476, 5.479, 17.827], [3.879, 4.364, 11.854], [3.286, 10.74, 14.661], [3.844, 4.113, 15.325], [7.223, 3.212, 14.958], [6.018, 8.639, 17.749], [8.637, 9.004, 19.053], [10.286, 5.542, 12.942], [1.74, 9.534, 17.272], [3.652, 2.375, 19.262], [9.265, 4.926, 14.912], [3.529, 6.826, 12.974], [7.43, 0.089, 17.853], [5.946, 5.475, 15.458], [1.881, 5.325, 13.778], [7.32, 7.24, 15.366], [9.512, 2.272, 14.231], [5.205, 4.8, 19.511], [3.484, 4.225, 17.757]]}, "notes_on_the_results": {"known_limit": "Where our DFT code holds a lanthanide's 4f shell in the core, it uses pslibrary's PAW files with an added f projector. That projector was set by agreement with VASP, so a repeat in VASP isn't wholly independent. "}, "run_times": ["melt and quench of 2 cells with the learned potential PET-MAD, 64 runs (174 atoms): 4,081 to 6,000 s each on 4 vCPUs (AMD EPYC).", "r²SCAN relaxation in our DFT code, 128 runs (174 atoms): 169 to 997 s each on 16 vCPUs (AMD EPYC, Intel Xeon).", "HSE06 single point in our DFT code, 4 runs (174 atoms): 548 to 1,548 s each on 16 vCPUs (AMD EPYC, Intel Xeon)."]}